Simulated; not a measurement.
{"formula": "Cs3YNp2Se6", "space_group": "C2/m", "property": "band gap", "method": {"name": "HSE06, without phonons or spin–orbit coupling", "program": "dft", "known_error": "We have no test on such magnets, and in our tests on four magnetic dioxides of actinides HSE06 missed the measured gap by 0.3 eV on average."}, "notes": ["The least direct gap is taken within one spin.", "HSE06 with spin–orbit coupling isn't set up here for magnets.", "Spin–orbit coupling, which is left out, splits a partly filled f shell, and may change this gap markedly.", "Coordinates of k are in the reciprocal axes of the conventional cell.", "The remaining notes are on the crystal's structure and ground state.", "A partly filled 5f shell has several states in r²SCAN, and a calculation can end in one that is up to 0.1 eV per atom above the lowest, with another gap and another ranking of the magnetic orders.", "The ground state's moments on neptunium are the spins alone, without the orbital moments that spin–orbit coupling brings. The real moments on neptunium, and their order, may be quite different, or they may vanish.", "r²SCAN puts the filled 5f levels of neptunium too high and the empty ones too low, so the real gap may be much wider than r²SCAN's.", "r²SCAN+rVV10 can choose the wrong magnetic order, or give one to a crystal that really has none."], "caution": "The crystal's structure or ground state is in some doubt; see the notes after the results.", "values": {"band_gap_eV": 1.56, "gap_type": "indirect", "valence_top_at": "Γ", "conduction_bottom_at": "zone-boundary point k = (0.5, 0.5, −0.5)", "least_direct_gap_eV": 1.79, "least_direct_gap_at": "zone-boundary point k = (0, 1, 0)", "band_gap_with_spin_orbit_eV": null}, "structure": {"cell": {"a": 7.446, "b": 12.906, "c": 8.692, "beta": 106.71}, "sites": [["Cs", "2a", 0, 0, 0], ["Cs", "4g", 0, 0.3321, 0], ["Y", "2d", 0, 0.5, 0.5], ["Np", "4h", 0, 0.1663, 0.5], ["Se", "4i", 0.2361, 0, 0.6899], ["Se", "8j", 0.2264, 0.3367, 0.6891]], "relaxed_in": "r²SCAN+rVV10", "starting_structure": "a calculated one from the Alexandria database"}, "ground_state": {"method": "r²SCAN+rVV10", "program": "dft", "energy_above_hull_meV_per_atom": 2, "band_gap_eV": 0.71, "band_gap_with_spin_orbit_eV": 0.48, "magnetic_order": "ferromagnetic", "kind_of_order_is_decided_in_this_method": false}, "notes_on_the_results": {"notes": ["Both edges belong to the majority spin.", "The remaining notes are on the crystal's structure and ground state.", "The gap depends on the magnetic order: on the k-points of the final runs in r²SCAN+rVV10, an order with opposed spins at +4.3 meV per Np has a gap about 0.3 eV wider than the given order's.", "A run with spin–orbit coupling can settle in several states, so it was started both afresh and from the saved density of a run without the coupling. The two ended 2 meV per Np atom apart, which is too close to rank. The values with the coupling are those of the start from the density, and the fresh start had a gap of 0.43 eV. These starts can't rule out a still lower state. Each run that read the density was on the DFT code, and its time includes a repeat of the run that saved it."]}, "run_times": {"this_property": ["HSE06 single point with band energies, with its SCF unconverged, 2 runs (12 atoms, 3×3×3 k-mesh, bands at 9 k-points, spin-polarised): 91 s to 2.4 min each on 16 vCPUs.", "PBEsol+U single point, 2 runs (12 atoms, 8 k-points, spin-polarised): 12 s to 2.2 min each on 4 vCPUs (Intel Xeon).", "PBEsol+U search for the lowest filling of the orbitals (12 atoms, 8 k-points, spin-polarised, light settings): 2.3 min on 4 vCPUs (Intel Xeon).", "HSE06 single point with band energies (12 atoms, 3×3×3 k-mesh, bands at 9 k-points, spin-polarised): 9.4 min on 16 vCPUs (Intel Xeon).", "Together these used 3.9 vCPU-hours."]}}